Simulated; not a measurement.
{"formula": "Ce3O4Te", "space_group": "P4/mmm", "property": "band gap", "method": {"name": "HSE06, without phonons or spin–orbit coupling", "program": "dft", "known_error": "We have no test on such magnets, and in our tests on 44 magnetic insulators of 3d metals HSE06 missed the measured gap by 0.7 eV on average."}, "notes": ["The least direct gap is taken within one spin.", "Spin–orbit coupling, which is left out, may narrow or close this gap.", "In our tests on 257 tellurides, it took 0.2 eV off the gap in the median, and up to 0.6.", "HSE06 with spin–orbit coupling isn't set up here for magnets.", "The remaining notes are on the crystal's structure and ground state.", "r²SCAN+U can choose the wrong magnetic order, or give one to a crystal that really has none."], "caution": "The crystal's structure or ground state is in some doubt; see the notes after the results.", "structure": {"cell": {"a": 3.992, "c": 9.258}, "sites": [["Ce", "1a", 0, 0, 0], ["Ce", "2h", 0.5, 0.5, 0.2738], ["O", "4i", 0, 0.5, 0.1508], ["Te", "1b", 0, 0, 0.5]], "relaxed_in": "r²SCAN+U (U = 1 eV on Ce)", "starting_structure": "a calculated one from the Alexandria database"}, "values": {"band_gap_eV": 0.36, "gap_type": "indirect", "valence_top_at": "Z", "conduction_bottom_at": "A", "least_direct_gap_eV": 0.45, "least_direct_gap_at": "X", "band_gap_with_spin_orbit_eV": null, "sizes_of_the_largest_moments_within_atomic_spheres_μB": {"Ce": 0.88}}, "ground_state": {"method": "r²SCAN+U", "program": "dft", "energy_above_hull_meV_per_atom": 0, "band_gap_eV": 0.0, "band_gap_with_spin_orbit_eV": 0.0, "magnetic_order": "ferromagnetic", "kind_of_order_is_decided_in_this_method": false}, "notes_on_the_results": {"notes": ["Both edges belong to the majority spin.", "The remaining notes are on the crystal's structure and ground state.", "The magnetic order is undecided, since the lowest states are too close to rank with confidence.", "An order of the f orbitals strains the crystal by up to 0.3% and shifts atoms by up to 0.03 Å, which is averaged out in the structure that is given.", "The crystal comes out as a metal with its U, which suits insulators: a U favours moments, and an order of charges or orbitals that would open a gap can be missed."]}, "run_times": {"this_property": ["HSE06 single point with band energies, 3 runs (8 atoms, 120 k-points, spin-polarised): from 29 min (bands at 5 k-points) to 39 min (bands at 11 k-points) on 16 vCPUs (Intel Xeon), summing to 1.7 h.", "PBEsol+U single point (8 atoms, 18 k-points, spin-polarised): 44 s on 16 vCPUs (Intel Xeon).", "PBEsol+U single point (8 atoms, 18 k-points, spin-polarised): 13 s on 4 vCPUs (Intel Xeon).", "PBEsol+U search for the lowest filling of the orbitals (8 atoms, 18 k-points, spin-polarised, light settings): 1.8 min on 4 vCPUs (Intel Xeon).", "Together these used 28 vCPU-hours."]}}